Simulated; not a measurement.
{"formula": "LaTmS3", "space_group": "Pnma", "property": "refractive index and optical absorption", "method": {"name": "r²SCAN by independent particles, moved to HSE06's gap, without excitons, local fields, phonons or spin–orbit coupling", "program": "our DFT code", "known_error": "We have no test with 4f electrons held in the core, and in our tests on 54 other crystals with direct gaps over 1.2 eV, it missed the refractive index measured below the gap by 3% on average."}, "notes": ["The 4f electrons of Tm are held in the core, so every transition from or to them is missing, and the real crystal can absorb light below these onsets. r²SCAN misplaces the f levels of La, so the transitions from or to them are unreliable.", "The onsets share the error of HSE06's gap. In our tests on six semiconductors with 4f electrons in the core, HSE06's gap was narrower than the measured one, mostly an edge of absorption, by 0.35 eV on average and by up to 0.6.", "The remaining notes are on the crystal's structure and ground state.", "Tm is calculated as trivalent, with its 4f electrons held in the core, so their moment and levels are left out. Its PAW file is pslibrary's, regenerated with an added f projector that was set by agreement with VASP.", "Tm's empty 4f level may really lie below the conduction band, and narrow the gap.", "The gap in r²SCAN is typically 20 to 30% too narrow, by our tests."], "caution": "Some of these results are doubtful; see the notes after them.", "structure": {"cell": {"a": 16.438, "b": 3.994, "c": 21.442}, "sites": [["La", "4c", 0.1573, 0.25, 0.2458], ["La", "4c", 0.1934, 0.25, 0.9202], ["La", "4c", 0.3295, 0.25, 0.0869], ["Tm", "4c", 0.0655, 0.25, 0.4205], ["Tm", "4c", 0.0953, 0.25, 0.7492], ["Tm", "4c", 0.4431, 0.25, 0.5687], ["S", "4c", 0.0422, 0.25, 0.5522], ["S", "4c", 0.1582, 0.25, 0.0624], ["S", "4c", 0.2082, 0.25, 0.4819], ["S", "4c", 0.2307, 0.25, 0.6786], ["S", "4c", 0.3242, 0.25, 0.3146], ["S", "4c", 0.3549, 0.25, 0.8516], ["S", "4c", 0.4415, 0.25, 0.4424], ["S", "4c", 0.4505, 0.25, 0.6921], ["S", "4c", 0.464, 0.25, 0.1825]], "relaxed_in": "r²SCAN", "starting_structure": "a measured one from the Crystallography Open Database"}, "values": {"refractive_index_at_long_wavelengths": 2.55, "electronic_permittivity": 6.49, "refractive_index_at_589_nm": 2.73, "refractive_index_at_589_nm_by_polarisation": {"along a": 2.75, "along b": 2.74, "along c": 2.7}, "birefringence_at_long_wavelengths": 0.037, "birefringence_at_589_nm": 0.05, "abbe_number": null, "onset_of_direct_absorption_at_1_per_μm_eV": 2.51, "onset_above_band_gap_eV": 0.9, "onset_of_direct_absorption_at_10_per_μm_eV": 3.53, "direct_absorption_at_589_nm_per_μm": 0.21, "efficiency_of_an_ideal_solar_cell_0.5_μm_thick_by_direct_absorption_percent": 10.0}, "ground_state": {"method": "r²SCAN", "program": "our DFT code", "energy_above_hull_meV_per_atom": 0, "magnetic_order_without_4f_moments": "none"}, "notes_on_the_results": {"notes": ["Every transition is moved up by 0.43 eV, which makes the least direct gap 1.60 eV, as in HSE06. That is also its band gap.", "The transition across r²SCAN's least direct gap, at Γ, is forbidden or nearly so: its Kane energy 2|p|²/m is under 0.01 eV. The first transition at that point whose mean Kane energy is 1 eV or more lies 1.66 eV higher.", "Direct absorption that is under 1 per μm, but can still matter in a thick piece, begins at the least direct gap of 1.60 eV.", "Some polarisation reaches 1 per μm at 2.41 eV, and at 2.61 eV all of them do, a spread of 0.19 eV. By axis, it is first reached at 2.41 eV along a, 2.61 eV along b and 2.50 eV along c.", "Up to 9 eV, the mean ε₂, smoothed by 0.1 eV, has a peak of 9.4 at 6.2 eV.", "Light of 589 nm lies above the direct gap, so the index there is the real part of a complex one, which we haven't tested and which can change fast with the wavelength. The mean index rises by 0.1624 from 656 to 486 nm, for an Abbe number of 10.7, which doesn't count, since the crystal absorbs at or near those wavelengths.", "Sunlight (AM1.5G) offers 25.3 mA/cm² above the band gap of 1.60 eV, of which a film 500 nm thick on a mirror, with no reflection at its front, absorbs 8.5. With only the radiative loss of a perfect absorber with that gap, a film's efficiency would be 10.0%."]}, "run_times": {"this_property": ["Our DFT code, HSE06 single point with band energies (60 atoms, 5 k-points, bands at 3 k-points): 17 min on 32 vCPUs (Intel Xeon).", "Our DFT code, r²SCAN single point with independent-particle optics (60 atoms, 12 k-points, 6-point k-mesh for the optics, 702 bands, k·p interpolation between the k-points): 2.1 min on 16 vCPUs (AMD EPYC).", "Our DFT code, r²SCAN single point with independent-particle optics (60 atoms, 12 k-points, 1 k-point for the optics, 290 empty bands): 1.9 min on 16 vCPUs (Intel Xeon).", "Together these used 10 vCPU-hours."]}}